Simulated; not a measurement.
{"formula": "Hf2BBi", "space_group": "R-3m", "property": "optical response and colour of a metal", "method": {"name": "r²SCAN", "program": "dft", "known_error": "In our tests on 21 metals, its reflectance near 633 nm missed the measured one by 4 percentage points in the median, but by 19 to 28 in copper, TiN and AuAl₂, and in an earlier test by 38 in VN."}, "notes": ["The spectrum is that of independent particles, without local fields or spin–orbit coupling. The free electrons' damping isn't calculated, but taken as 0.1 eV. The transitions between bands are smeared by 0.1 eV, and their lifetimes, which would smooth peaks and dips, are left out.", "A reflectance is a flat surface's at normal incidence, and the colour is that of its mirror reflection in daylight. They and ε are means over polarisations. The film is free-standing and has that mean ε, and the sunlight is AM1.5G. The sphere is far smaller than the wavelength, and a value for a range is a mean over photon energy.", "The lowest plasmon is taken as the first energy at which ε₁ rises through zero with an ε₂ under 2, or under 5 if that zero is sharp. The strongest peak of energy loss can lie far higher. Over 8 eV ε₁ often grazes zero, so the plasmon can be many eV wide, and another zero could have counted. Its energy hasn't been tested against measurement."], "caution": "The crystal's structure or ground state is in some doubt; see the notes after the results.", "values": {"unscreened_plasma_energy_of_free_electrons_eV": 4.98, "least_unscreened_plasma_energy_over_polarisations_eV": 3.35, "polarisation_of_plasmon_and_onset": "across c", "lowest_plasmon_eV": 17.88, "interband_onset_eV": null, "reflectance_percent": {"450 nm": 51, "550 nm": 58, "633 nm": 60, "650 nm": 60}, "permittivity_at_633_nm": {"ε1": -3.1, "ε2": 25}, "interband_ε2": {"0.5 eV": 20, "0.75 eV": 22, "1 eV": 22, "1.25 eV": 24, "1.5 eV": 24, "2 eV": 23, "3 eV": 14, "5 eV": 11}, "plasmonic_quality_−ε1/ε2_at_633_nm": 0.12, "colour_CIELAB": {"L*": 81, "a*": 1, "b*": 6, "C*": 6}, "sunlight_absorbed_by_an_opaque_piece_percent": 43, "daylight_through_a_10_nm_film_percent": 25, "width_of_hyperbolic_range_eV": 0.0, "absorption_of_a_small_sphere_in_water_um2_per_um3": {"400 to 700 nm": 15, "700 to 1350 nm": 4.3}, "mean_interband_ε2_from_800_to_2500_nm": 22}, "structure": {"cell": {"a": 3.532, "c": 21.553}, "sites": [["Hf", "6c", 0, 0, 0.2772], ["B", "3a", 0, 0, 0], ["Bi", "3b", 0, 0, 0.5]], "relaxed_in": "r²SCAN", "starting_structure": "a calculated one from the Alexandria database"}, "ground_state": {"method": "r²SCAN", "program": "dft", "energy_above_hull_meV_per_atom": 47, "magnetic_order": "none"}, "notes_on_the_results": {"notes": ["The free electrons' plasma energy is 4.98 eV (5.6 across c and 3.3 along c). The plasmon is given for light polarised across c, where the crystal conducts best. That polarisation's ε₁ first rises through zero at 3.76 eV, but with an ε₂ of 9.1 that is too damped to count as a plasmon. The lowest zero that is sharp, or has little loss, is the plasmon at 17.88 eV.", "Up to 8 eV, the mean ε₂ of the transitions between bands has local peaks of 26 at 1.8 eV, 12 at 4.4 eV and 7.8 at 7.1 eV. For light polarised across c, the ε₂ of the transitions between bands is already over 1 at 0.3 eV, the lowest energy that is looked at, so no onset is given. A clear window, in which it stays under 1 just above the plasmon, is looked for only where the plasmon lies under 5 eV.", "At 633 nm, by axis, ε is −11 + 28i across c and 12 + 20i along c. Depending on the polarisation, it reflects 66% across c and 48% along c, a contrast of 18 points.", "The absorption of a small sphere of it in water has no strong, clear peak between 0.5 and 5 eV, but rises to 48 μm² per μm³ by 5 eV. The sphere's plasmon needs ε₁ near −3.5 and a small ε₂.", "From 0.69 eV to 3.03 eV, ε₁ is negative for one polarisation and positive for another, and that is the widest of several such stretches. But to count as hyperbolic it has to be larger in size than ε₂ in both, and no such range is 0.05 eV wide. Within that stretch it comes nearest at 2.16 eV, where ε is −11 + 17i across c and 13 + 17i along c.", "The remaining notes are on the crystal's structure and ground state.", "The crystal lies 47 meV per atom above another structure of this formula, one from OQMD in space group P6_3/mmc."]}, "run_times": {"this_property": ["r²SCAN single point with independent-particle optics (4 atoms, 800 k-points, 70 bands, k·p interpolation between the k-points): 45 s on 4 vCPUs (Intel Xeon)."]}}